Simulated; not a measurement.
{"material": "amorphous Zr₀.₇Mg₀.₃O₁.₇ on 4H-SiC", "family": "amorphous insulators on GaN and silicon carbide", "design": {"channel": "4H-SiC", "host": "Zr", "guest": "Mg", "share": 0.3, "nitrogen": 0}, "what": "one periodic stack of amorphous Zr₀.₇Mg₀.₃O₁.₇ and 4H-SiC(0001), with two interfaces", "formula": "Mg11Zr26C120H24O75Si120", "method": "Quenched from the melt with the learned potential PET-MAD, and partly relaxed in r²SCAN with the channel's inner planes held. The barriers use this stack's line-up, HSE06 edges for the channel, and dielectric-dependent PBE0 edges for the vibrating glass. The channel is two mirrored halves, whose backs are capped with hydrogen and face each other across a gap.", "check_against_measurements": {"summary": "Barriers for holes were compared with 18 photoemission values from three groups, mostly of simple oxides on GaN. A change of insulator within one group's values was 0.63 eV off, against 1.03 eV for predicting no change, but among the metal oxides alone it was hardly better than predicting no change. Barriers for electrons failed the same check (1.6 eV off, no better than no change), and oxynitrides, the interface's own dipole and the other properties are unchecked.", "properties": {"barrier for holes": {"bar": "missed, with an error in a change of 0.63 eV, where 0.5 was allowed and predicting no change gives 1.03", "least_change_taken_as_resolved": "0.65 eV"}}, "failed": {"barrier for electrons": "an error in a change of 1.63 eV, against a bar of 0.50 and 1.60 for predicting no change"}}, "known_limit": "Against 12 measured cases on GaN and SiC, ten of this method's conduction edges were within about 0.8 eV, as often high as low. MgO's was about 3 eV too low, and that of an oxide of Al and Ti 1.5 eV too high. So a change in the barrier for electrons between insulators was no better than predicting none.", "caveats": ["By our own rule, a cell is partly crystallised if its cations' strongest Bragg peak is over half a perfect crystal's. Glassy ones have 0.15 to 0.4 of it, and some lie between.", "The hybrid's gaps of these glasses can miss those of real films by about 2 eV either way. Silica's is 9.9 eV against a measured 8.9 (Afanas'ev and Stesmans, 2000), and MgO's barriers on GaN are 2.3 eV for holes and 0.1 for electrons, against a measured 1.2 and 2.8 (Supardan and colleagues, 2019)."], "quench_ps": 13.8, "partly_crystallised": false, "strongest_bragg_peak_of_the_cations": 0.241, "barriers_ev": {"electrons": 0.623, "holes": 1.957}, "r2scan_gap_at_one_k_point_ev": 2.704, "largest_force_left_ev_angstrom": 0.381, "structure_from_learned_potential": {"lattice_angstrom": [[9.228, 5.328, 0.0], [-9.228, 5.328, 0.0], [0.0, 0.0, 43.766]], "sites_fractional": [["Si", 0.0029, 0.5002, 0.6254], ["Si", 0.1651, 0.8318, 0.6263], ["Si", 0.0029, 0.002, 0.6261], ["Si", 0.1742, 0.3378, 0.6256], ["Si", 0.3355, 0.6696, 0.6255], ["Si", 0.3359, 0.1646, 0.6285], ["Si", 0.5044, 0.5006, 0.6246], ["Si", 0.667, 0.8324, 0.6279], ["Si", 0.4982, 0.0007, 0.6287], ["Si", 0.6713, 0.3355, 0.6271], ["Si", 0.8356, 0.6687, 0.626], ["Si", 0.8388, 0.1703, 0.6272], ["C", 0.168, 0.6672, 0.6117], ["C", 0.3331, 0.9987, 0.6127], ["C", 0.1715, 0.1686, 0.6127], ["C", 0.3385, 0.5038, 0.6111], ["C", 0.503, 0.8369, 0.6129], ["C", 0.5018, 0.3317, 0.6125], ["C", 0.6693, 0.669, 0.6119], ["C", 0.8334, 0.0005, 0.6129], ["C", 0.6685, 0.1664, 0.6135], ["C", 0.8362, 0.5013, 0.6119], ["C", 0.0016, 0.8347, 0.6117], ["C", 0.0039, 0.3342, 0.6118], ["Si", 0.1668, 0.6669, 0.5685], ["Si", 0.3333, 0.9999, 0.5692], ["Si", 0.1679, 0.1669, 0.5691], ["Si", 0.3341, 0.5007, 0.5683], ["Si", 0.5009, 0.8346, 0.5692], ["Si", 0.4999, 0.3324, 0.569], ["Si", 0.6672, 0.6675, 0.5686], ["Si", 0.8327, 0.9999, 0.5692], ["Si", 0.6666, 0.1662, 0.5695], ["Si", 0.8336, 0.5, 0.5687], ["Si", 0.0003, 0.8336, 0.5686], ["Si", 0.0002, 0.3331, 0.5686], ["C", 0.1667, 0.5, 0.5544], ["C", 0.3333, 0.8333, 0.5544], ["C", 0.1667, 1.0, 0.5544], ["C", 0.3333, 0.3333, 0.5544], ["C", 0.5, 0.6667, 0.5544], ["C", 0.5, 0.1667, 0.5544], ["C", 0.6667, 0.5, 0.5544], ["C", 0.8333, 0.8333, 0.5544], ["C", 0.6667, 1.0, 0.5544], ["C", 0.8333, 0.3333, 0.5544], ["C", 0.0, 0.6667, 0.5544], ["C", 0.0, 0.1667, 0.5544], ["Si", 0.1667, 0.5, 0.5111], ["Si", 0.3333, 0.8333, 0.5111], ["Si", 0.1667, 1.0, 0.5111], ["Si", 0.3333, 0.3333, 0.5111], ["Si", 0.5, 0.6667, 0.5111], ["Si", 0.5, 0.1667, 0.5111], ["Si", 0.6667, 0.5, 0.5111], ["Si", 0.8333, 0.8333, 0.5111], ["Si", 0.6667, 1.0, 0.5111], ["Si", 0.8333, 0.3333, 0.5111], ["Si", 0.0, 0.6667, 0.5111], ["Si", 0.0, 0.1667, 0.5111], ["C", 0.1667, 0.6667, 0.4967], ["C", 0.3333, 0.0, 0.4967], ["C", 0.1667, 0.1667, 0.4967], ["C", 0.3333, 0.5, 0.4967], ["C", 0.5, 0.8333, 0.4967], ["C", 0.5, 0.3333, 0.4967], ["C", 0.6667, 0.6667, 0.4967], ["C", 0.8333, 0.0, 0.4967], ["C", 0.6667, 0.1667, 0.4967], ["C", 0.8333, 0.5, 0.4967], ["C", 0.0, 0.8333, 0.4967], ["C", 0.0, 0.3333, 0.4967], ["Si", 0.1667, 0.6667, 0.4536], ["Si", 0.3333, 0.0, 0.4536], ["Si", 0.1667, 0.1667, 0.4536], ["Si", 0.3333, 0.5, 0.4536], ["Si", 0.5, 0.8333, 0.4536], ["Si", 0.5, 0.3333, 0.4536], ["Si", 0.6667, 0.6667, 0.4536], ["Si", 0.8333, 0.0, 0.4536], ["Si", 0.6667, 0.1667, 0.4536], ["Si", 0.8333, 0.5, 0.4536], ["Si", 0.0, 0.8333, 0.4536], ["Si", 0.0, 0.3333, 0.4536], ["C", 1.0, 0.5, 0.4393], ["C", 0.1667, 0.8333, 0.4393], ["C", 0.0, 0.0, 0.4393], ["C", 0.1667, 0.3333, 0.4393], ["C", 0.3333, 0.6667, 0.4393], ["C", 0.3333, 0.1667, 0.4393], ["C", 0.5, 0.5, 0.4393], ["C", 0.6667, 0.8333, 0.4393], ["C", 0.5, 1.0, 0.4393], ["C", 0.6667, 0.3333, 0.4393], ["C", 0.8333, 0.6667, 0.4393], ["C", 0.8333, 0.1667, 0.4393], ["Si", 1.0, 0.5, 0.396], ["Si", 0.1667, 0.8333, 0.396], ["Si", 0.0, 0.0, 0.396], ["Si", 0.1667, 0.3333, 0.396], ["Si", 0.3333, 0.6667, 0.396], ["Si", 0.3333, 0.1667, 0.396], ["Si", 0.5, 0.5, 0.396], ["Si", 0.6667, 0.8333, 0.396], ["Si", 0.5, 1.0, 0.396], ["Si", 0.6667, 0.3333, 0.396], ["Si", 0.8333, 0.6667, 0.396], ["Si", 0.8333, 0.1667, 0.396], ["C", 0.1667, 0.6667, 0.3816], ["C", 0.3333, 0.0, 0.3816], ["C", 0.1667, 0.1667, 0.3816], ["C", 0.3333, 0.5, 0.3816], ["C", 0.5, 0.8333, 0.3816], ["C", 0.5, 0.3333, 0.3816], ["C", 0.6667, 0.6667, 0.3816], ["C", 0.8333, 0.0, 0.3816], ["C", 0.6667, 0.1667, 0.3816], ["C", 0.8333, 0.5, 0.3816], ["C", 0.0, 0.8333, 0.3816], ["C", 0.0, 0.3333, 0.3816], ["H", 0.1667, 0.6667, 0.3572], ["H", 0.3333, 0.0, 0.3572], ["H", 0.1667, 0.1667, 0.3572], ["H", 0.3333, 0.5, 0.3572], ["H", 0.5, 0.8333, 0.3572], ["H", 0.5, 0.3333, 0.3572], ["H", 0.6667, 0.6667, 0.3572], ["H", 0.8333, 0.0, 0.3572], ["H", 0.6667, 0.1667, 0.3572], ["H", 0.8333, 0.5, 0.3572], ["H", 0.0, 0.8333, 0.3572], ["H", 0.0, 0.3333, 0.3572], ["Si", 0.001, 0.5046, 0.0007], ["Si", 0.1661, 0.8379, 0.0008], ["Si", 0.0015, 0.0033, 0.9992], ["Si", 0.1674, 0.3353, 0.9993], ["Si", 0.3345, 0.6713, 0.9997], ["Si", 0.335, 0.1695, 0.9994], ["Si", 0.502, 0.5028, 0.9994], ["Si", 0.6681, 0.8366, 0.001], ["Si", 0.4999, 0.0014, 0.0002], ["Si", 0.6677, 0.3372, 0.001], ["Si", 0.8302, 0.6669, 0.0001], ["Si", 0.8338, 0.1708, 0.0003], ["C", 0.1679, 0.6705, 0.0142], ["C", 0.3341, 0.0029, 0.0143], ["C", 0.1676, 0.1683, 0.0137], ["C", 0.3339, 0.5032, 0.0132], ["C", 0.5008, 0.8354, 0.0145], ["C", 0.4998, 0.3354, 0.0142], ["C", 0.6663, 0.6692, 0.0147], ["C", 0.8358, 0.004, 0.0139], ["C", 0.6665, 0.1682, 0.0144], ["C", 0.8348, 0.5033, 0.015], ["C", 0.9983, 0.8357, 0.014], ["C", 0.0011, 0.3369, 0.014], ["Si", 0.1669, 0.6672, 0.0576], ["Si", 0.3336, 0.0008, 0.0575], ["Si", 0.1668, 0.1667, 0.0572], ["Si", 0.3335, 0.5006, 0.057], ["Si", 0.4999, 0.8334, 0.0576], ["Si", 0.4996, 0.3336, 0.0574], ["Si", 0.6665, 0.6669, 0.0576], ["Si", 0.8341, 0.0007, 0.0575], ["Si", 0.6665, 0.1668, 0.0576], ["Si", 0.8337, 0.5007, 0.0578], ["Si", 0.9995, 0.8339, 0.0574], ["Si", 0.0002, 0.3339, 0.0574], ["C", 0.1667, 0.5, 0.0718], ["C", 0.3333, 0.8333, 0.0718], ["C", 0.1667, 1.0, 0.0718], ["C", 0.3333, 0.3333, 0.0718], ["C", 0.5, 0.6667, 0.0718], ["C", 0.5, 0.1667, 0.0718], ["C", 0.6667, 0.5, 0.0718], ["C", 0.8333, 0.8333, 0.0718], ["C", 0.6667, 1.0, 0.0718], ["C", 0.8333, 0.3333, 0.0718], ["C", 0.0, 0.6667, 0.0718], ["C", 0.0, 0.1667, 0.0718], ["Si", 0.1667, 0.5, 0.1151], ["Si", 0.3333, 0.8333, 0.1151], ["Si", 0.1667, 1.0, 0.1151], ["Si", 0.3333, 0.3333, 0.1151], ["Si", 0.5, 0.6667, 0.1151], ["Si", 0.5, 0.1667, 0.1151], ["Si", 0.6667, 0.5, 0.1151], ["Si", 0.8333, 0.8333, 0.1151], ["Si", 0.6667, 1.0, 0.1151], ["Si", 0.8333, 0.3333, 0.1151], ["Si", 0.0, 0.6667, 0.1151], ["Si", 0.0, 0.1667, 0.1151], ["C", 0.1667, 0.6667, 0.1295], ["C", 0.3333, 0.0, 0.1295], ["C", 0.1667, 0.1667, 0.1295], ["C", 0.3333, 0.5, 0.1295], ["C", 0.5, 0.8333, 0.1295], ["C", 0.5, 0.3333, 0.1295], ["C", 0.6667, 0.6667, 0.1295], ["C", 0.8333, 0.0, 0.1295], ["C", 0.6667, 0.1667, 0.1295], ["C", 0.8333, 0.5, 0.1295], ["C", 0.0, 0.8333, 0.1295], ["C", 0.0, 0.3333, 0.1295], ["Si", 0.1667, 0.6667, 0.1726], ["Si", 0.3333, 0.0, 0.1726], ["Si", 0.1667, 0.1667, 0.1726], ["Si", 0.3333, 0.5, 0.1726], ["Si", 0.5, 0.8333, 0.1726], ["Si", 0.5, 0.3333, 0.1726], ["Si", 0.6667, 0.6667, 0.1726], ["Si", 0.8333, 0.0, 0.1726], ["Si", 0.6667, 0.1667, 0.1726], ["Si", 0.8333, 0.5, 0.1726], ["Si", 0.0, 0.8333, 0.1726], ["Si", 0.0, 0.3333, 0.1726], ["C", 1.0, 0.5, 0.1869], ["C", 0.1667, 0.8333, 0.1869], ["C", 0.0, 0.0, 0.1869], ["C", 0.1667, 0.3333, 0.1869], ["C", 0.3333, 0.6667, 0.1869], ["C", 0.3333, 0.1667, 0.1869], ["C", 0.5, 0.5, 0.1869], ["C", 0.6667, 0.8333, 0.1869], ["C", 0.5, 1.0, 0.1869], ["C", 0.6667, 0.3333, 0.1869], ["C", 0.8333, 0.6667, 0.1869], ["C", 0.8333, 0.1667, 0.1869], ["Si", 1.0, 0.5, 0.2301], ["Si", 0.1667, 0.8333, 0.2301], ["Si", 0.0, 0.0, 0.2301], ["Si", 0.1667, 0.3333, 0.2301], ["Si", 0.3333, 0.6667, 0.2301], ["Si", 0.3333, 0.1667, 0.2301], ["Si", 0.5, 0.5, 0.2301], ["Si", 0.6667, 0.8333, 0.2301], ["Si", 0.5, 1.0, 0.2301], ["Si", 0.6667, 0.3333, 0.2301], ["Si", 0.8333, 0.6667, 0.2301], ["Si", 0.8333, 0.1667, 0.2301], ["C", 0.1667, 0.6667, 0.2445], ["C", 0.3333, 0.0, 0.2445], ["C", 0.1667, 0.1667, 0.2445], ["C", 0.3333, 0.5, 0.2445], ["C", 0.5, 0.8333, 0.2445], ["C", 0.5, 0.3333, 0.2445], ["C", 0.6667, 0.6667, 0.2445], ["C", 0.8333, 0.0, 0.2445], ["C", 0.6667, 0.1667, 0.2445], ["C", 0.8333, 0.5, 0.2445], ["C", 0.0, 0.8333, 0.2445], ["C", 0.0, 0.3333, 0.2445], ["H", 0.1667, 0.6667, 0.269], ["H", 0.3333, 0.0, 0.269], ["H", 0.1667, 0.1667, 0.269], ["H", 0.3333, 0.5, 0.269], ["H", 0.5, 0.8333, 0.269], ["H", 0.5, 0.3333, 0.269], ["H", 0.6667, 0.6667, 0.269], ["H", 0.8333, 0.0, 0.269], ["H", 0.6667, 0.1667, 0.269], ["H", 0.8333, 0.5, 0.269], ["H", 0.0, 0.8333, 0.269], ["H", 0.0, 0.3333, 0.269], ["O", 0.0032, 0.5097, 0.9623], ["O", 0.1193, 0.7654, 0.7797], ["Zr", 0.3596, 0.2584, 0.8657], ["Mg", 0.0904, 0.1042, 0.744], ["O", 0.8343, 0.5367, 0.8475], ["O", 0.9535, 0.1487, 0.8255], ["Zr", 0.9479, 0.7806, 0.7569], ["Zr", 0.5886, 0.9267, 0.7487], ["Zr", 0.649, 0.5396, 0.8132], ["Mg", 0.6606, 0.1683, 0.6885], ["Mg", 0.1624, 0.9746, 0.8108], ["O", 0.7455, 0.2397, 0.8384], ["Zr", 0.8424, 0.1218, 0.865], ["O", 0.3774, 0.7178, 0.8555], ["O", 0.4363, 0.4298, 0.7231], ["O", 0.6724, 0.8498, 0.9633], ["O", 0.6789, 0.3462, 0.9641], ["O", 0.6833, 0.9392, 0.8466], ["O", 0.1566, 0.8378, 0.9633], ["O", 0.5391, 0.3898, 0.8964], ["O", 0.2619, 0.2912, 0.7704], ["Zr", 0.8272, 0.3389, 0.935], ["O", 0.4474, 0.9374, 0.8188], ["O", 0.9045, 0.8774, 0.8515], ["Mg", 0.5109, 0.3433, 0.6863], ["Mg", 0.7559, 0.3917, 0.7483], ["Mg", 0.328, 0.8919, 0.7748], ["O", 0.6899, 0.9587, 0.9056], ["O", 0.6862, 0.8903, 0.7858], ["O", 0.9133, 0.9067, 0.7262], ["O", 0.107, 0.766, 0.7214], ["O", 0.3455, 0.1589, 0.6662], ["O", 0.1639, 0.3243, 0.9623], ["Zr", 0.0931, 0.5749, 0.7583], ["Zr", 0.1649, 0.2007, 0.9277], ["Zr", 0.8523, 0.9919, 0.6933], ["O", 0.5106, 0.5021, 0.6626], ["O", 0.342, 0.6753, 0.663], ["O", 0.1528, 0.8426, 0.8461], ["Zr", 0.9534, 0.6253, 0.6931], ["O", 0.3565, 0.0868, 0.787], ["Mg", 0.8374, 0.0188, 0.9381], ["O", 0.4047, 0.9284, 0.7315], ["O", 0.6617, 0.8215, 0.6664], ["O", 0.2522, 0.0826, 0.7263], ["O", 0.2683, 0.3509, 0.8958], ["O", 0.4866, 0.0055, 0.6666], ["O", 0.8407, 0.669, 0.6632], ["Zr", 0.9479, 0.7378, 0.869], ["O", 0.0917, 0.4216, 0.8419], ["O", 0.2075, 0.1467, 0.8346], ["O", 0.8248, 0.5971, 0.7308], ["Zr", 0.2574, 0.5102, 0.8704], ["O", 0.1746, 0.4666, 0.7813], ["O", 0.0727, 0.7684, 0.9072], ["O", 0.8132, 0.749, 0.9056], ["O", 0.9498, 0.4481, 0.7215], ["O", 0.9141, 0.4643, 0.7814], ["Zr", 0.4549, 0.6214, 0.6897], ["O", 0.8226, 0.6652, 0.9629], ["Zr", 0.3469, 0.8938, 0.8603], ["O", 0.0274, 0.9829, 0.7818], ["O", 0.8351, 0.1776, 0.9625], ["O", 0.1877, 0.3577, 0.6627], ["Zr", 0.0609, 0.3692, 0.6946], ["Zr", 0.1593, 0.294, 0.8125], ["Mg", 0.6972, 0.7999, 0.8768], ["O", 0.5994, 0.359, 0.7806], ["O", 0.5283, 0.6589, 0.9084], ["O", 0.9797, 0.1217, 0.9045], ["Zr", 0.1634, 0.6814, 0.9333], ["Zr", 0.6503, 0.5574, 0.9265], ["O", 0.8503, 0.1809, 0.6655], ["O", 0.4935, 0.9951, 0.9626], ["O", 0.3359, 0.4174, 0.8393], ["O", 0.5354, 0.7228, 0.7282], ["Zr", 0.6875, 0.338, 0.8752], ["O", 0.2635, 0.104, 0.9044], ["O", 0.2357, 0.5303, 0.7195], ["O", 0.4574, 0.1115, 0.8664], ["O", 0.855, 0.2899, 0.8912], ["O", 0.3656, 0.8684, 0.9104], ["O", 0.6146, 0.6639, 0.8423], ["O", 0.0105, 0.1895, 0.7164], ["O", 0.8216, 0.7022, 0.7936], ["Zr", 0.5625, 0.1654, 0.8089], ["O", 0.3336, 0.1652, 0.9615], ["O", 0.708, 0.0402, 0.7143], ["O", 0.0062, 0.4994, 0.6635], ["O", 0.9991, 0.0031, 0.9604], ["Mg", 0.9236, 0.4288, 0.8245], ["O", 0.6339, 0.1169, 0.7729], ["Zr", 0.4195, 0.2444, 0.7511], ["Zr", 0.5207, 0.816, 0.93], ["Mg", 0.8626, 0.9378, 0.8106], ["O", 0.9965, 0.0025, 0.663], ["O", 0.6186, 0.1992, 0.9154], ["Zr", 0.4198, 0.0819, 0.9284], ["O", 0.674, 0.3369, 0.6644], ["O", 0.5536, 0.3408, 0.8382], ["O", 0.5734, 0.2573, 0.7207], ["O", 0.5151, 0.5076, 0.9626], ["O", 0.5087, 0.5817, 0.7903], ["O", 0.1522, 0.5401, 0.9047], ["O", 0.3903, 0.7409, 0.7758], ["Mg", 0.9757, 0.8224, 0.939], ["Zr", 0.5274, 0.7724, 0.8158], ["O", 0.8035, 0.4912, 0.9108], ["Zr", 0.2986, 0.9634, 0.697], ["Zr", 0.3682, 0.5281, 0.7563], ["O", 0.3351, 0.6879, 0.9617], ["O", 0.1553, 0.8212, 0.6643]]}, "structure_after_r2scan": {"lattice_angstrom": [[9.228, 5.328, 0.0], [-9.228, 5.328, 0.0], [0.0, 0.0, 43.766]], "sites_fractional": [["Si", 0.0024, 0.4988, 0.6262], ["Si", 0.1689, 0.8354, 0.6267], ["Si", 0.0018, 0.0017, 0.626], ["Si", 0.1734, 0.338, 0.626], ["Si", 0.3363, 0.6706, 0.6252], ["Si", 0.3364, 0.1658, 0.6276], ["Si", 0.5034, 0.5009, 0.6255], ["Si", 0.6681, 0.8328, 0.626], ["Si", 0.5002, 0.0015, 0.6271], ["Si", 0.6718, 0.337, 0.6274], ["Si", 0.8366, 0.6691, 0.626], ["Si", 0.8361, 0.1661, 0.626], ["C", 0.1674, 0.6673, 0.6123], ["C", 0.335, 0.0008, 0.6119], ["C", 0.1711, 0.1693, 0.6129], ["C", 0.3376, 0.5032, 0.6114], ["C", 0.5027, 0.8368, 0.612], ["C", 0.5031, 0.3334, 0.6127], ["C", 0.6688, 0.6668, 0.6117], ["C", 0.8344, 0.0005, 0.6115], ["C", 0.6692, 0.1685, 0.6131], ["C", 0.8365, 0.5012, 0.6121], ["C", 0.0029, 0.8354, 0.612], ["C", 0.0033, 0.333, 0.6121], ["Si", 0.1664, 0.6668, 0.5689], ["Si", 0.3335, 0.0001, 0.5689], ["Si", 0.1676, 0.1671, 0.5692], ["Si", 0.334, 0.5004, 0.5685], ["Si", 0.5005, 0.8343, 0.5688], ["Si", 0.5006, 0.333, 0.5691], ["Si", 0.6669, 0.6666, 0.5687], ["Si", 0.8332, 0.0, 0.5686], ["Si", 0.6668, 0.1669, 0.5692], ["Si", 0.8337, 0.4999, 0.5689], ["Si", 0.0006, 0.8336, 0.5689], ["Si", 0.0005, 0.333, 0.5687], ["C", 0.1667, 0.5, 0.5544], ["C", 0.3333, 0.8333, 0.5544], ["C", 0.1667, 1.0, 0.5544], ["C", 0.3333, 0.3333, 0.5544], ["C", 0.5, 0.6667, 0.5544], ["C", 0.5, 0.1667, 0.5544], ["C", 0.6667, 0.5, 0.5544], ["C", 0.8333, 0.8333, 0.5544], ["C", 0.6667, 1.0, 0.5544], ["C", 0.8333, 0.3333, 0.5544], ["C", 0.0, 0.6667, 0.5544], ["C", 0.0, 0.1667, 0.5544], ["Si", 0.1667, 0.5, 0.5111], ["Si", 0.3333, 0.8333, 0.5111], ["Si", 0.1667, 1.0, 0.5111], ["Si", 0.3333, 0.3333, 0.5111], ["Si", 0.5, 0.6667, 0.5111], ["Si", 0.5, 0.1667, 0.5111], ["Si", 0.6667, 0.5, 0.5111], ["Si", 0.8333, 0.8333, 0.5111], ["Si", 0.6667, 1.0, 0.5111], ["Si", 0.8333, 0.3333, 0.5111], ["Si", 0.0, 0.6667, 0.5111], ["Si", 0.0, 0.1667, 0.5111], ["C", 0.1667, 0.6667, 0.4967], ["C", 0.3333, 0.0, 0.4967], ["C", 0.1667, 0.1667, 0.4967], ["C", 0.3333, 0.5, 0.4967], ["C", 0.5, 0.8333, 0.4967], ["C", 0.5, 0.3333, 0.4967], ["C", 0.6667, 0.6667, 0.4967], ["C", 0.8333, 0.0, 0.4967], ["C", 0.6667, 0.1667, 0.4967], ["C", 0.8333, 0.5, 0.4967], ["C", 0.0, 0.8333, 0.4967], ["C", 0.0, 0.3333, 0.4967], ["Si", 0.1667, 0.6667, 0.4536], ["Si", 0.3333, 0.0, 0.4536], ["Si", 0.1667, 0.1667, 0.4536], ["Si", 0.3333, 0.5, 0.4536], ["Si", 0.5, 0.8333, 0.4536], ["Si", 0.5, 0.3333, 0.4536], ["Si", 0.6667, 0.6667, 0.4536], ["Si", 0.8333, 0.0, 0.4536], ["Si", 0.6667, 0.1667, 0.4536], ["Si", 0.8333, 0.5, 0.4536], ["Si", 0.0, 0.8333, 0.4536], ["Si", 0.0, 0.3333, 0.4536], ["C", 1.0, 0.5, 0.4393], ["C", 0.1667, 0.8333, 0.4393], ["C", 0.0, 0.0, 0.4393], ["C", 0.1667, 0.3333, 0.4393], ["C", 0.3333, 0.6667, 0.4393], ["C", 0.3333, 0.1667, 0.4393], ["C", 0.5, 0.5, 0.4393], ["C", 0.6667, 0.8333, 0.4393], ["C", 0.5, 1.0, 0.4393], ["C", 0.6667, 0.3333, 0.4393], ["C", 0.8333, 0.6667, 0.4393], ["C", 0.8333, 0.1667, 0.4393], ["Si", 1.0, 0.5, 0.396], ["Si", 0.1667, 0.8333, 0.396], ["Si", 0.0, 0.0, 0.396], ["Si", 0.1667, 0.3333, 0.396], ["Si", 0.3333, 0.6667, 0.396], ["Si", 0.3333, 0.1667, 0.396], ["Si", 0.5, 0.5, 0.396], ["Si", 0.6667, 0.8333, 0.396], ["Si", 0.5, 1.0, 0.396], ["Si", 0.6667, 0.3333, 0.396], ["Si", 0.8333, 0.6667, 0.396], ["Si", 0.8333, 0.1667, 0.396], ["C", 0.1667, 0.6667, 0.3816], ["C", 0.3333, 0.0, 0.3816], ["C", 0.1667, 0.1667, 0.3816], ["C", 0.3333, 0.5, 0.3816], ["C", 0.5, 0.8333, 0.3816], ["C", 0.5, 0.3333, 0.3816], ["C", 0.6667, 0.6667, 0.3816], ["C", 0.8333, 0.0, 0.3816], ["C", 0.6667, 0.1667, 0.3816], ["C", 0.8333, 0.5, 0.3816], ["C", 0.0, 0.8333, 0.3816], ["C", 0.0, 0.3333, 0.3816], ["H", 0.1667, 0.6667, 0.3572], ["H", 0.3333, 0.0, 0.3572], ["H", 0.1667, 0.1667, 0.3572], ["H", 0.3333, 0.5, 0.3572], ["H", 0.5, 0.8333, 0.3572], ["H", 0.5, 0.3333, 0.3572], ["H", 0.6667, 0.6667, 0.3572], ["H", 0.8333, 0.0, 0.3572], ["H", 0.6667, 0.1667, 0.3572], ["H", 0.8333, 0.5, 0.3572], ["H", 0.0, 0.8333, 0.3572], ["H", 0.0, 0.3333, 0.3572], ["Si", 0.9973, 0.5004, 0.0009], ["Si", 0.1643, 0.835, 0.0001], ["Si", 0.9984, 0.9996, 0.9992], ["Si", 0.165, 0.3323, 0.9994], ["Si", 0.3317, 0.6665, 0.0001], ["Si", 0.333, 0.1663, 0.999], ["Si", 0.4995, 0.4997, 0.9995], ["Si", 0.6658, 0.8337, 0.0011], ["Si", 0.4969, 0.9976, 0.9997], ["Si", 0.666, 0.3367, 0.0005], ["Si", 0.8282, 0.6645, 0.9995], ["Si", 0.8316, 0.1682, 0.0001], ["C", 0.1653, 0.6675, 0.014], ["C", 0.332, 1.0, 0.0141], ["C", 0.1655, 0.1653, 0.0135], ["C", 0.3319, 0.4997, 0.0135], ["C", 0.4985, 0.8325, 0.0144], ["C", 0.4978, 0.3327, 0.0141], ["C", 0.6647, 0.6669, 0.0146], ["C", 0.8335, 0.0017, 0.0139], ["C", 0.6642, 0.1666, 0.0137], ["C", 0.8327, 0.5015, 0.015], ["C", 0.9967, 0.833, 0.0137], ["C", 0.9989, 0.334, 0.0141], ["Si", 0.1664, 0.6667, 0.0574], ["Si", 0.3331, 0.0002, 0.0573], ["Si", 0.1665, 0.1661, 0.0571], ["Si", 0.3332, 0.4999, 0.0571], ["Si", 0.4995, 0.8329, 0.0576], ["Si", 0.4993, 0.3329, 0.0573], ["Si", 0.6662, 0.6665, 0.0575], ["Si", 0.8337, 0.0004, 0.0574], ["Si", 0.666, 0.1665, 0.0572], ["Si", 0.8332, 0.5005, 0.0577], ["Si", 0.9992, 0.8333, 0.0572], ["Si", 0.9998, 0.3334, 0.0574], ["C", 0.1667, 0.5, 0.0718], ["C", 0.3333, 0.8333, 0.0718], ["C", 0.1667, 1.0, 0.0718], ["C", 0.3333, 0.3333, 0.0718], ["C", 0.5, 0.6667, 0.0718], ["C", 0.5, 0.1667, 0.0718], ["C", 0.6667, 0.5, 0.0718], ["C", 0.8333, 0.8333, 0.0718], ["C", 0.6667, 1.0, 0.0718], ["C", 0.8333, 0.3333, 0.0718], ["C", 0.0, 0.6667, 0.0718], ["C", 0.0, 0.1667, 0.0718], ["Si", 0.1667, 0.5, 0.1151], ["Si", 0.3333, 0.8333, 0.1151], ["Si", 0.1667, 1.0, 0.1151], ["Si", 0.3333, 0.3333, 0.1151], ["Si", 0.5, 0.6667, 0.1151], ["Si", 0.5, 0.1667, 0.1151], ["Si", 0.6667, 0.5, 0.1151], ["Si", 0.8333, 0.8333, 0.1151], ["Si", 0.6667, 1.0, 0.1151], ["Si", 0.8333, 0.3333, 0.1151], ["Si", 0.0, 0.6667, 0.1151], ["Si", 0.0, 0.1667, 0.1151], ["C", 0.1667, 0.6667, 0.1295], ["C", 0.3333, 0.0, 0.1295], ["C", 0.1667, 0.1667, 0.1295], ["C", 0.3333, 0.5, 0.1295], ["C", 0.5, 0.8333, 0.1295], ["C", 0.5, 0.3333, 0.1295], ["C", 0.6667, 0.6667, 0.1295], ["C", 0.8333, 0.0, 0.1295], ["C", 0.6667, 0.1667, 0.1295], ["C", 0.8333, 0.5, 0.1295], ["C", 0.0, 0.8333, 0.1295], ["C", 0.0, 0.3333, 0.1295], ["Si", 0.1667, 0.6667, 0.1726], ["Si", 0.3333, 0.0, 0.1726], ["Si", 0.1667, 0.1667, 0.1726], ["Si", 0.3333, 0.5, 0.1726], ["Si", 0.5, 0.8333, 0.1726], ["Si", 0.5, 0.3333, 0.1726], ["Si", 0.6667, 0.6667, 0.1726], ["Si", 0.8333, 0.0, 0.1726], ["Si", 0.6667, 0.1667, 0.1726], ["Si", 0.8333, 0.5, 0.1726], ["Si", 0.0, 0.8333, 0.1726], ["Si", 0.0, 0.3333, 0.1726], ["C", 1.0, 0.5, 0.1869], ["C", 0.1667, 0.8333, 0.1869], ["C", 0.0, 0.0, 0.1869], ["C", 0.1667, 0.3333, 0.1869], ["C", 0.3333, 0.6667, 0.1869], ["C", 0.3333, 0.1667, 0.1869], ["C", 0.5, 0.5, 0.1869], ["C", 0.6667, 0.8333, 0.1869], ["C", 0.5, 1.0, 0.1869], ["C", 0.6667, 0.3333, 0.1869], ["C", 0.8333, 0.6667, 0.1869], ["C", 0.8333, 0.1667, 0.1869], ["Si", 1.0, 0.5, 0.2301], ["Si", 0.1667, 0.8333, 0.2301], ["Si", 0.0, 0.0, 0.2301], ["Si", 0.1667, 0.3333, 0.2301], ["Si", 0.3333, 0.6667, 0.2301], ["Si", 0.3333, 0.1667, 0.2301], ["Si", 0.5, 0.5, 0.2301], ["Si", 0.6667, 0.8333, 0.2301], ["Si", 0.5, 1.0, 0.2301], ["Si", 0.6667, 0.3333, 0.2301], ["Si", 0.8333, 0.6667, 0.2301], ["Si", 0.8333, 0.1667, 0.2301], ["C", 0.1667, 0.6667, 0.2445], ["C", 0.3333, 0.0, 0.2445], ["C", 0.1667, 0.1667, 0.2445], ["C", 0.3333, 0.5, 0.2445], ["C", 0.5, 0.8333, 0.2445], ["C", 0.5, 0.3333, 0.2445], ["C", 0.6667, 0.6667, 0.2445], ["C", 0.8333, 0.0, 0.2445], ["C", 0.6667, 0.1667, 0.2445], ["C", 0.8333, 0.5, 0.2445], ["C", 0.0, 0.8333, 0.2445], ["C", 0.0, 0.3333, 0.2445], ["H", 0.1667, 0.6667, 0.269], ["H", 0.3333, 0.0, 0.269], ["H", 0.1667, 0.1667, 0.269], ["H", 0.3333, 0.5, 0.269], ["H", 0.5, 0.8333, 0.269], ["H", 0.5, 0.3333, 0.269], ["H", 0.6667, 0.6667, 0.269], ["H", 0.8333, 0.0, 0.269], ["H", 0.6667, 0.1667, 0.269], ["H", 0.8333, 0.5, 0.269], ["H", 0.0, 0.8333, 0.269], ["H", 0.0, 0.3333, 0.269], ["O", 0.9948, 0.501, 0.9626], ["O", 0.0752, 0.6973, 0.7783], ["Zr", 0.3357, 0.2268, 0.8675], ["Mg", 0.0508, 0.0483, 0.7449], ["O", 0.8047, 0.4928, 0.8466], ["O", 0.938, 0.1155, 0.8259], ["Zr", 0.9043, 0.7196, 0.7551], ["Zr", 0.5583, 0.8891, 0.747], ["Zr", 0.6134, 0.493, 0.8141], ["Mg", 0.6635, 0.1558, 0.6892], ["Mg", 0.1092, 0.9204, 0.8162], ["O", 0.7172, 0.1965, 0.8391], ["Zr", 0.8252, 0.0968, 0.8657], ["O", 0.3654, 0.686, 0.8569], ["O", 0.3944, 0.3867, 0.7244], ["O", 0.6696, 0.8451, 0.9633], ["O", 0.6793, 0.3545, 0.9634], ["O", 0.6865, 0.9059, 0.8455], ["O", 0.1554, 0.8331, 0.9624], ["O", 0.5256, 0.3716, 0.8957], ["O", 0.2213, 0.2444, 0.7716], ["Zr", 0.8204, 0.3314, 0.9347], ["O", 0.448, 0.9152, 0.8233], ["O", 0.9158, 0.8308, 0.8437], ["Mg", 0.5019, 0.3367, 0.6886], ["Mg", 0.7036, 0.319, 0.7494], ["Mg", 0.2766, 0.8411, 0.7701], ["O", 0.6751, 0.9407, 0.9045], ["O", 0.6635, 0.8547, 0.7842], ["O", 0.879, 0.8538, 0.7251], ["O", 0.0283, 0.6674, 0.7225], ["O", 0.3479, 0.1638, 0.6652], ["O", 0.1589, 0.3207, 0.9625], ["Zr", 0.0387, 0.5119, 0.7564], ["Zr", 0.151, 0.1858, 0.9296], ["Zr", 0.8328, 0.9526, 0.6925], ["O", 0.4964, 0.4935, 0.6636], ["O", 0.3426, 0.6723, 0.6626], ["O", 0.1394, 0.7903, 0.8467], ["Zr", 0.8714, 0.5438, 0.693], ["O", 0.3258, 0.0346, 0.7871], ["Mg", 0.8249, 0.0108, 0.9379], ["O", 0.3766, 0.8901, 0.7296], ["O", 0.6724, 0.8292, 0.663], ["O", 0.2188, 0.0395, 0.7267], ["O", 0.253, 0.3311, 0.8969], ["O", 0.4967, 0.0113, 0.6648], ["O", 0.8396, 0.6653, 0.6631], ["Zr", 0.9274, 0.6915, 0.8693], ["O", 0.0647, 0.3865, 0.8429], ["O", 0.1914, 0.1145, 0.8351], ["O", 0.7475, 0.5213, 0.7292], ["Zr", 0.2311, 0.48, 0.8713], ["O", 0.1489, 0.4364, 0.7823], ["O", 0.0628, 0.748, 0.9073], ["O", 0.8026, 0.7282, 0.9029], ["O", 0.875, 0.3595, 0.7185], ["O", 0.8658, 0.3961, 0.7803], ["Zr", 0.3747, 0.5506, 0.6903], ["O", 0.8204, 0.6629, 0.9622], ["Zr", 0.3329, 0.8608, 0.8622], ["O", 0.9907, 0.919, 0.7809], ["O", 0.8313, 0.1727, 0.9622], ["O", 0.1853, 0.3595, 0.664], ["Zr", 0.0159, 0.3169, 0.6937], ["Zr", 0.1401, 0.2643, 0.8138], ["Mg", 0.6694, 0.7648, 0.8772], ["O", 0.5559, 0.3107, 0.7801], ["O", 0.5217, 0.641, 0.9099], ["O", 0.9669, 0.1042, 0.9041], ["Zr", 0.1547, 0.6663, 0.9341], ["Zr", 0.6428, 0.5366, 0.927], ["O", 0.8395, 0.1664, 0.6645], ["O", 0.486, 0.9833, 0.9623], ["O", 0.3147, 0.3869, 0.8408], ["O", 0.4789, 0.6735, 0.7263], ["Zr", 0.6632, 0.3025, 0.8756], ["O", 0.237, 0.0798, 0.9063], ["O", 0.1829, 0.4806, 0.7206], ["O", 0.4303, 0.0779, 0.8743], ["O", 0.834, 0.2645, 0.8916], ["O", 0.3541, 0.8413, 0.9116], ["O", 0.6008, 0.6349, 0.8417], ["O", 0.9895, 0.1494, 0.7165], ["O", 0.7767, 0.629, 0.7903], ["Zr", 0.5349, 0.1254, 0.807], ["O", 0.3292, 0.1581, 0.9611], ["O", 0.6878, 0.0038, 0.7136], ["O", 0.9953, 0.4827, 0.6639], ["O", 0.9915, 0.996, 0.9603], ["Mg", 0.8943, 0.3881, 0.824], ["O", 0.6124, 0.0891, 0.77], ["Zr", 0.3743, 0.2032, 0.7521], ["Zr", 0.5124, 0.7974, 0.9312], ["Mg", 0.8377, 0.9061, 0.8109], ["O", 0.9937, 0.0036, 0.6628], ["O", 0.6068, 0.1883, 0.9186], ["Zr", 0.4028, 0.0595, 0.9277], ["O", 0.6787, 0.3435, 0.6658], ["O", 0.522, 0.2902, 0.8383], ["O", 0.5192, 0.1984, 0.7179], ["O", 0.5101, 0.5022, 0.9626], ["O", 0.4741, 0.5417, 0.7914], ["O", 0.1269, 0.5175, 0.905], ["O", 0.3739, 0.7189, 0.7773], ["Mg", 0.9718, 0.816, 0.9374], ["Zr", 0.5109, 0.7441, 0.8157], ["O", 0.7956, 0.4775, 0.9084], ["Zr", 0.32, 0.9807, 0.6945], ["Zr", 0.3391, 0.5017, 0.7579], ["O", 0.3293, 0.6749, 0.962], ["O", 0.1794, 0.8438, 0.6642]]}, "definitions": "The barrier for holes is the channel's valence edge less the insulator's, and that for electrons is the insulator's conduction edge less the channel's. By our own rule, the glass's valence edge passes over one filled level for every 20 anions, which in oxides usually puts it 0.2 to 0.7 eV under the highest, and with nitrogen can put it further. Its conduction edge passes over up to as many empty levels that are spread over fewer than ten atoms.", "run_times": ["r²SCAN and HSE06 on the channel's crystal (8 atoms): 8 s on 16 vCPUs (Intel Xeon).", "melt, quench and vibrations of the glass with PET-MAD, 6 runs (108 atoms): 1,157 to 1,258 s each on 4 vCPUs (Intel Xeon).", "r²SCAN relaxation of the glass in the DFT code, 6 runs (108 atoms): 94 to 515 s each on 16 vCPUs (AMD EPYC, Intel Xeon).", "levels of the glass in the DFT code, once with HSE06 and twice with dielectric-dependent PBE0, 6 runs (108 atoms): 250 to 481 s each on 16 vCPUs (AMD EPYC).", "melt and quench of the insulator on the channel with PET-MAD, 10 runs (280 atoms): 632 to 1,877 s each on 16 vCPUs (AMD EPYC, Intel Xeon).", "r²SCAN relaxation of the stack in the DFT code, 10 runs (376 atoms): 176 to 537 s each on 16 vCPUs (AMD EPYC, Intel Xeon)."]}